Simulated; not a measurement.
{"formula": "NaSbS2", "space_group": "C2/c", "property": "point defect", "of": {"defect": "interstitial Na"}, "method": {"name": "HSE06 supercell at one k-point, with the atoms held where r²SCAN left them after a search in PBEsol, and corrected for its size", "program": "VASP 6.6.1, with our DFT code for the band gap and the permittivities, and pydefect 0.10.1 for the correction", "known_error": "This sort of defect wasn't checked systematically, but donors' levels deeper than 0.1 eV were 0.3 eV from measured ones on average, and anion vacancies' 0.5 eV."}, "notes": ["Charges from +1 to −1 were calculated, in a supercell of 48 atoms whose images lie 10.8 Å apart. There, at one mean-value k-point, away from Γ, VASP relaxed seven defect structures with PBEsol, and then, with r²SCAN, the best at each charge that the defect held. A relaxation stops, often at its first step in the second functional, once it is predicted to gain under 4 meV more in the first or 8 meV in the second, and that gain is counted. One that runs out of steps may have up to 50 meV left. The size correction (after Kumagai and Oba) uses a static permittivity of 9 to 54 by axis.", "Only its likeliest places were calculated, so a lower one may have been missed. Only the nearest neighbours are listed, so longer bonds may be left out.", "The remaining notes are on the crystal's structure and ground state.", "The gap in r²SCAN is typically 20 to 30% too narrow, by our tests."], "caution": "Some of these results are doubtful; see the notes after them.", "values": {"host_band_gap_eV": 1.57, "stable_charges": [1], "further_charges_may_be_stable": true, "transition_levels": []}, "structure": {"cell": {"a": 8.285, "b": 8.328, "c": 6.863, "beta": 124.58}, "sites": [["Na", "4e", 0, 0.1343, 0.25], ["Sb", "4e", 0, 0.6015, 0.25], ["S", "8f", 0.2213, 0.4114, 0.2407]], "relaxed_in": "r²SCAN", "starting_structure": "a measured one from the Crystallography Open Database"}, "ground_state": {"method": "r²SCAN", "program": "our DFT code", "energy_above_hull_meV_per_atom": 0, "magnetic_order": "none"}, "notes_on_the_results": {"notes": ["VASP then ran HSE06 on three of the defect's structures and on the perfect cell, with the atoms held. Those are the states that were stable in r²SCAN or might become so, and the hybrid hasn't tested any other charge. The valence-band top is the perfect cell's highest level, moved by r²SCAN's step from its k-point to the true top, and the gap of 1.6 eV is HSE06's by our DFT code. These values leave out spin–orbit coupling, which narrows the ground state's gap by 0.05 eV.", "The study in r²SCAN has these doubts. A charge more negative than 0 would be unusual for this defect, and isn't counted. Whether a charge more negative than +1 is stable isn't known, since that turns on an energy that this method can't give. The hybrid ran only on its structures, so a level beside a charge of −1 isn't settled here either.", "As the Fermi level rises through the gap, the defect's charge seems to go from +1 to −1. (+1/−1) isn't settled, and came out 0.93 eV above the valence-band top and 0.65 eV below the conduction-band bottom. It takes more than one electron at once (negative U), and there the charge 0 lies 0.34 eV higher.", "Counting from the valence-band top, the study from r²SCAN's energies, in the same gap, has (+1/−1) at 0.84 eV. Not all of that study's levels are settled.", "At a charge of +1, it has 4 S at 2.64 to 2.70 Å, 2 Sb at 2.90 to 3.06 Å and 2 Na at 2.94 Å. At a charge of −1, it has 4 S at 2.64 to 2.96 Å, 2 Na at 2.94 to 3.03 Å and 2 Sb at 3.08 Å, and one Sb atom has moved 1.0 Å away from it.", "At a charge of −1 the defect has more electrons than its kind usually holds. The extra electrons may be trapped on the host's atoms beside it, and no run shows whether they would be lower if trapped far away.", "The remaining notes are on the crystal's structure and ground state.", "The crystal's relaxation began in space group P-1 with 8 atoms in the primitive cell, and ended within 0.03 Å of the higher symmetry of space group C2/c."]}, "run_times": {"this_property": ["Our DFT code, r²SCAN single point, 2 runs (8 atoms): 5 s (4×4×4 k-mesh) and 21 s (240 k-points) on 4 vCPUs (Intel Xeon 6975P-C).", "Our DFT code, r²SCAN single point with band energies, 2 runs (8 atoms): 7 s (100 k-points, bands at 4 k-points) and 15 s (4×4×4 k-mesh, bands at 198 k-points) on 4 vCPUs (Intel Xeon 6975P-C).", "Our DFT code, HSE06 single point with band energies (8 atoms, 100 k-points, bands at 2 k-points): 1.7 min on 16 vCPUs (AMD EPYC).", "Our DFT code, r²SCAN DFPT Γ-point phonons, permittivity and Born charges with their ground state (8 atoms, 150 k-points, 448-point k-mesh for the density and further k-points of its own for the field's response): 2.0 min on 16 vCPUs (AMD EPYC).", "pydefect, finite-size charge corrections, 9 runs: 2 to 3 s each on 4 vCPUs (AMD EPYC), summing to 22 s.", "Its runs, timed or not, include those on the perfect crystal, and the semilocal search for the defect's structures."]}}